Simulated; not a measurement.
{"formula": "V6CuAl5", "space_group": "Immm", "property": "Bader charges", "method": {"name": "r²SCAN, with Bader's analysis of the density", "program": "our DFT code", "known_error": "In our tests on over 100 crystals, our DFT code's and VASP's mean charges of an element differed by 0.01 e in the median, and by about 0.3 e at most, in perchlorates, where our DFT code's match a calculation with all the electrons."}, "notes": ["Sites are numbered by element in the order of the structure's list, and are given only where an element's atoms differ by 0.05 e or more.", "A Bader charge is not an oxidation state: in a salt it's usually smaller, and in an alloy it also counts how the atoms share the space.", "Our own script averages the atoms' charges, and gives any maximum of the density on a bond between two like atoms of a non-metal or metalloid to those atoms.", "Electrons between the atoms, as in an electride, count as an atom's unless the density has a maximum there.", "The remaining notes are on the crystal's structure and ground state.", "r²SCAN can give a metal moments that are too large, or that the real one lacks, and can choose the wrong order.", "r²SCAN's large moments on V made several metals' volumes over 5% too large in our tests."], "structure": {"cell": {"a": 4.026, "b": 8.125, "c": 10.488}, "sites": [["V", "4g", 0, 0.2667, 0], ["V", "8l", 0, 0.2433, 0.3319], ["Cu", "2b", 0, 0.5, 0.5], ["Al", "2c", 0.5, 0.5, 0], ["Al", "4i", 0, 0, 0.1475], ["Al", "4j", 0.5, 0, 0.3238]], "relaxed_in": "r²SCAN", "starting_structure": "a calculated one from the Alexandria database"}, "values": {"mean_charges_e": {"V": 0.29, "Cu": -1.44, "Al": -0.06}, "charges_of_unlike_sites_e": {"V1": 0.25, "V2": 0.31, "Al1": -0.25, "Al2": 0.23, "Al3": -0.26}, "mean_basin_volumes_Å3": {"V": 13.4, "Cu": 18.3, "Al": 14.5}}, "ground_state": {"method": "r²SCAN", "program": "our DFT code", "energy_above_hull_meV_per_atom": 0, "magnetic_order": "antiferromagnetic"}, "run_times": {"this_property": ["Our DFT code, r²SCAN single point with Bader charges (12 atoms, 576 k-points, spin-polarised): 73 s on 16 vCPUs (AMD EPYC)."]}}